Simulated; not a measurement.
{"formula": "MgHg3Se4", "space_group": "P-43m", "property": "Seebeck coefficient against doping and temperature", "of": {"carriers": "electrons"}, "method": {"name": "Boltzmann equation at a constant relaxation time, on HSE06's bands with spin–orbit coupling, as our own script fitted them to its levels and r²SCAN's", "program": "The DFT code and BoltzTraP2 26.3.1", "known_error": "In our tests on 16 doped crystals with gaps under 1 eV in r²SCAN, it missed 66 measured coefficients by 20 μV/K in the median, and nine in ten by under 70."}, "notes": ["BoltzTraP2 interpolated the bands from 86 k-points that symmetry leaves distinct, and misses further points near the edges by about 2 meV.", "Each mass is that of one parabolic band with as many electrons and the same conductivity or Seebeck coefficient. Those are of the electrons alone, and count the undoped crystal's own among them.", "While one sign of carrier conducts, the coefficient depends on how the relaxation time changes with energy, and not on its length. The second set of values has scattering in proportion to the density of states, which in doped crystals missed measurements by more, nearly always falling short, and sometimes had the wrong sign.", "The highest power factor is sought among the dopings of 10¹⁷ to 10²¹ per cm³ that give the coefficient the carriers' own sign, and leave the Fermi level within 0.5 eV of the gap.", "Doping only moves the Fermi level in the static crystal's bands, which is crude at 10²¹ per cm³. Phonon drag and polarons are left out, and whether the crystal can be so doped or so heated isn't calculated.", "The remaining notes are on the crystal's structure and ground state.", "The ground state's two gaps alone don't show whether spin–orbit coupling has inverted the bands."], "caution": "Some of these results are doubtful; see the notes after them.", "structure": {"cell": {"a": 6.089}, "sites": [["Mg", "1a", 0, 0, 0], ["Hg", "3c", 0, 0.5, 0.5], ["Se", "4e", 0.2437, 0.2437, 0.2437]], "relaxed_in": "r²SCAN+rVV10", "starting_structure": "a calculated one, made by putting other elements into a structure from the Materials Project or the Crystallography Open Database and relaxing it with the learned potential PET-OMat"}, "values": {"net_doping_per_cm3": [1e+18, 1e+19, 1e+20, 1e+21], "seebeck_coefficient_microvolt_per_K": {"300 K": [-166, -53, null, null], "600 K": [-255, -103, null, null], "900 K": [-293, -146, null, null]}, "seebeck_coefficient_with_scattering_by_density_of_states_microvolt_per_K": {"300 K": [-114, -19, null, null], "600 K": [-191, -47, null, null], "900 K": [-234, -78, null, null]}, "conductivity_over_relaxation_time_1e18_per_ohm_m_s": {"300 K": [0.35, 2.7, null, null], "600 K": [0.31, 2.6, null, null], "900 K": [0.31, 2.4, null, null]}, "undoped_seebeck_coefficient_microvolt_per_K": {"600 K": -426, "900 K": -277}, "undoped_seebeck_coefficient_with_scattering_by_density_of_states_microvolt_per_K": {"600 K": -507, "900 K": -325}, "undoped_conductivity_over_relaxation_time_1e18_per_ohm_m_s": {"600 K": 0.0079, "900 K": 0.11}, "undoped_carriers_of_each_sign_per_cm3": {"600 K": 2.2e+16, "900 K": 3.6e+17}, "fermi_level_above_the_conduction_band_bottom_eV": {"300 K": [0.04, 0.2, null, null], "600 K": [-0.01, 0.18, null, null], "900 K": [-0.07, 0.15, null, null]}, "conductivity_mass_in_electron_masses": {"300 K": [0.08, 0.1, null, null], "600 K": [0.091, 0.11, null, null], "900 K": [0.1, 0.12, null, null]}, "seebeck_mass_in_electron_masses": {"300 K": [0.071, 0.083, null, null], "600 K": [0.076, 0.086, null, null], "900 K": [0.083, 0.091, null, null]}, "highest_power_factor_over_relaxation_time_1e10_W_per_m_K2_s": {"300 K": 0.99, "600 K": 2.8, "900 K": 5.1}, "doping_at_that_power_factor_per_cm3": {"300 K": 2e+18, "600 K": 6e+18, "900 K": 1e+19}, "seebeck_coefficient_at_that_power_factor_microvolt_per_K": {"300 K": -135, "600 K": -131, "900 K": -128}, "gap_of_these_bands_eV": 0.65}, "ground_state": {"method": "r²SCAN+rVV10", "program": "dft", "energy_above_hull_meV_per_atom": 37, "magnetic_order": "none"}, "notes_on_the_results": {"notes": ["The bands are r²SCAN's, corrected by a fit to HSE06's own levels at 34 k-points. Near the edges the fit misses a point that is left out of it by about 2 meV, on average.", "The bands have a gap of 0.65 eV, against a gap of 0.23 eV in r²SCAN with spin–orbit coupling.", "Within 0.3 eV of their bottom, the conduction bands have minima at Γ (one valley).", "The undoped crystal's own electrons and holes change the coefficient by 10 μV/K or more up to 10¹⁸ per cm³ at 900 K, and the second set's often at heavier doping and lower temperature too. Those values hang on the gap, and on giving electrons and holes the same relaxation time.", "The undoped values hang on the gap, and the coefficient above all on the assumption that electrons and holes have the same relaxation time. At 600 K they hold only for a perfect crystal, since a real one's defects can outnumber so few carriers. At 300 K the gap is too wide for the sums to give them.", "A null Seebeck coefficient at one doping is where the Fermi level would lie over 0.5 eV beyond the gap, which wasn't calculated.", "The remaining notes are on the crystal's structure and ground state.", "In r²SCAN+rVV10, a gap as narrow as this crystal's is often half the real one, or less."]}, "run_times": {"this_property": ["r²SCAN single point, 2 runs (8 atoms): 5 s (54 k-points) and 7 s (256 k-points) on 4 vCPUs (AMD EPYC).", "r²SCAN single point with band energies, 3 runs (8 atoms, 5×5×5 k-mesh): from 6 s (bands at 2 k-points) to 10 s (bands at 36 k-points) on 4 vCPUs (AMD EPYC), summing to 25 s.", "r²SCAN+SOC single point with band energies, 3 runs (8 atoms, 5×5×5 k-mesh): from 15 s (bands at 19 k-points) to 22 s (bands at 39 k-points) on 16 vCPUs (AMD EPYC), summing to 59 s.", "r²SCAN+SOC single point with band energies, 2 runs (8 atoms, 5×5×5 k-mesh): 20 s (bands at 4 k-points) and 26 s (bands at 8 k-points) on 4 vCPUs (AMD EPYC).", "Gaussian-process model of a hybrid's correction to the bands, 3 runs: 1 to 2 s each on 4 vCPUs (AMD EPYC), summing to 4 s.", "HSE06+SOC single point with band energies, 3 runs (8 atoms, 3×3×3 k-mesh, light settings): from 85 s (bands at 9 k-points) to 2.4 min (bands at 12 k-points) on 16 vCPUs (AMD EPYC), summing to 5.6 min.", "BoltzTraP2, band interpolation and Boltzmann transport (8 atoms, 12 bands, 86 irreducible k-points): 7 s on 4 vCPUs (AMD EPYC).", "BoltzTraP2, band interpolation and search for valleys (8 atoms, 12 bands, 86 irreducible k-points): 7 s on 4 vCPUs (AMD EPYC).", "Together these used 1.9 vCPU-hours."]}}